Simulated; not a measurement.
{"property": "capture of carriers at a defect's level", "host": "α-Al₂O₃", "formula": "Al2O3", "space_group": "R-3c", "defect": "Ca on a site of Al next to La on a site of Al", "symbol": "Ca_Al–La_Al", "level": "(+2/+1)", "series": ["Capture at the levels of Ca_Al–La_Al in α-Al₂O₃", "Capture at the (+2/+1) level of Ca_Al in α-Al₂O₃, alone and with a neighbouring defect", "Capture at the (+2/+1) level of La_Al in α-Al₂O₃, alone and with a neighbouring defect"], "method": "Every value is calculated by DFT, and not measured, in our plane-wave PAW DFT code. Each is under its method's name: the screened hybrid HSE06; DD-r²SCAN, which is r²SCAN with a share of 1/ε∞ = 0.322 of unscreened exact exchange; the middle-range hybrid HISS; or plain r²SCAN, whose gap is too narrow. The cell has 190 sites, on r²SCAN's lattice, with one mean-value k-point and smooth cutoffs centred on 510 eV (HSE06 and HISS) and 540 eV (DD-r²SCAN and r²SCAN). Each charge's start came from a search of many sites, shapes and spins in r²SCAN and HSE06, on an earlier build. HSE06 relaxed those starts. To find two states that a downhill path joins, one charge's structure is then given the other charge and relaxed. Each method relaxed both states at those spins, and followed each along the line through the minima, with closed shells kept unpolarised. Lower electronic states were searched for at both minima's structures, and not at the other points. The points take a looser SCF tolerance than the default, which moved a test's energy by under 0.2 meV. Where the carrier leaves its orbital on the defect, the difference of the two curves is extended as a straight line. Levels have Kumagai and Oba's correction (Phys. Rev. B 89, 195205), and count from that method's own band edges. The ions beyond the cell are added, as a second vibration that a point charge displaces, to the relaxation energies, Huang–Rhys factors, light, barriers and cross-sections. Cross-sections follow Alkauskas, Yan and Van de Walle (Phys. Rev. B 90, 075202), on each method's anharmonic curves. All take HSE06's electron–phonon coupling with the bands within 26 meV of the edge, uncorrected for the cell's charge, and a point charge's Sommerfeld factor at HSE06's harmonic mean mass. That analysis is by our own code. There is no spin–orbit coupling, dispersion term, vibrational entropy or narrowing of the gap by vibrations.", "lab_check": {"result": "This kind missed most of the marks that were set before it was compared with measurements. Only its levels passed. The figures are HSE06's, mostly for Si, Ge and GaN, and no gate oxide or silicon nitride was checked.", "levels": "Passed in HSE06 and DD-r²SCAN, and missed in the other two. 55 of 57 were found, and missed by 0.13 eV on average (10% of the gap), and by up to 0.67. DD-r²SCAN's missed by 0.13, HISS's by 0.18 and r²SCAN's by 0.28. Differences within a host missed by 0.14 eV, which is 90% of their mean size, though those over 0.2 eV had the right sign in 93% of pairs. The only three in oxides (Ga₂O₃ and ZnO) were all about 0.4 eV too shallow (34 to 71% of their depth). HSE06's gaps of GaN and AlN are 8% too narrow, and the other hybrids' 5 to 16% too wide. Oxides' gaps may be further off.", "relaxation_energies": "Missed. 20 were too large by 0.17 eV on average (53% of the measured mean), as an offset and not a factor, and the other hybrids' were larger still. In GaN about 0.07 eV of that comes from how the measured ones are defined. Changes within a host were good to 28%, and those over 0.1 eV had the right sign in 96% of pairs. Ten phonon energies were 37% too low, largely as they leave out the ions beyond the cell.", "light": "Missed. All 16 energies were too low, by 0.45 eV on average (17%; DD-r²SCAN's missed by 12% and HISS's by 11%) and by up to 1.3 in ZnO, though changes over 0.2 eV within a host all had the right sign. Ten widths in GaN were within 11% on average, but their order was unreliable.", "cross_sections": "Missed badly. 30 of 44 got a value. The 16 that release under three times their relaxation energy were off by a median factor of 10, and by up to 10⁵. The other 14 were off by a median factor of about 6,000, and by up to 10¹⁰ or more, nearly all too low, as were all 7 at attractive centres.", "barriers": "Missed. The cross-sections' own had a value for only 11, which missed by 0.02 eV on average, or as much as their size. Of the 16 classical barriers on the curves, 8 were under 0.1 eV, and the rest were 0.12 to 2.3 eV. So a high barrier or a small cross-section here doesn't show that the real capture is slow."}, "known_error": "A random sample, of 69 levels of 25 defects, was repeated in HSE06 in a cell about twice as large, at one k-point. In gaps over 2 eV the levels moved by 0.3% of the gap on average, the relaxation energies by 1.5% of their mean and the barriers by 5% of theirs. In narrower gaps those were 1.3%, 7% and 27%, the last mostly in a few cases. Cross-sections typically moved under twofold, but at worst by over 10⁵ (in Ge). By the later, fuller set of those repeats, about one in nine distances between the minima, and one in seven Huang–Rhys factors, moved by 10% or more. Searching 26 crossings in all coordinates changed their barriers by about 20% of their mean, and lowered 5 by over 0.1 eV. In a small cell, VASP's HSE06 repeated 172 sums of the two relaxation energies to 0.3% of their mean in the wider gaps, and to 0.5% in the narrower. In one more it ended in another electronic state, and was 55% higher. A barrier that rests on an extended curve is rough. Searching 61 defects again, with three times the random moves, found a lower state at 7 of their 183 stable charges (4%).", "definitions": "Q is the mass-weighted distance along the straight line from the higher charge's minimum (x = 0) to the lower's (x = 1). A charge's relaxation energy is its energy at the other's structure above its own minimum. Its phonon energy is from the cell's curvature along Q about that minimum, and its Huang–Rhys factor counts the phonons in its relaxation. A barrier on the curves is the least classical energy at which the two states meet, with the carrier at its band's edge. Tunnelling or a crossing off the line can make a real activation energy far lower, and a repulsive centre's field adds to it. Marcus's is (released − λ)²/4λ, for the mean relaxation energy λ, where the two are within twofold. A capture is inverted if it releases more than the final charge's relaxation energy. Light's energies are vertical ones, between the level and that band's edge. They're given where they lie in the gap and both charges keep the carrier on the defect, and don't show that it glows. A width is at half height, for a Gaussian. It takes one vibration along the line for all those in the cell, and so is narrower than they would give wherever soft and stiff ones both take part. A cross-section is for direct capture by many phonons alone, into one final structure, and is the coefficient over √(3kT/m), with the density-of-states mass. It leaves out capture through excited or hydrogen-like states, other vibrations, Auger capture and light, so a real one can be far larger. The carrier is taken to be in its band, though many oxides trap holes by themselves. A host's atom between the sites, with an empty site beside it, has sometimes just swung aside by about 1 Å, with its bonds whole. A small v is a vacancy.", "notes_with_values_in_HSE06_unless_they_name_another_method": ["Some of these results are doubtful; see the notes after them."], "band_gap_eV": {"HSE06": 8.11, "DD-r²SCAN": 10.15, "HISS": 9.45, "r²SCAN": 7.15}, "level_above_valence_band_eV": {"HSE06": 0.4, "DD-r²SCAN": 1.35, "HISS": 0.82, "r²SCAN": -0.17}, "distance_between_the_minima_u½Å": {"HSE06": 1.79, "DD-r²SCAN": 2.11, "HISS": 2.04, "r²SCAN": 1.7}, "longest_move_of_an_atom_Å": {"HSE06": 0.18, "DD-r²SCAN": 0.2, "HISS": 0.2, "r²SCAN": 0.14}, "part_of_each_relaxation_energy_from_ions_beyond_the_cell_eV": 0.39, "states": [{"charge": 2, "net_spin_μB": 1, "structure_in_HSE06": "One La lies 0.56 Å from a 6-fold site of Al, with 10 O at 2.15 to 2.97 Å. One Ca lies 0.50 Å from a 6-fold site of Al, with 7 O at 2.09 to 2.81 Å. Those two atoms are 3.46 Å apart."}, {"charge": 1, "net_spin_μB": 2, "structure_in_HSE06": "One La lies 0.56 Å from a 6-fold site of Al, with 10 O at 2.15 to 2.98 Å. One Ca lies 0.48 Å from a 6-fold site of Al, with 7 O at 2.03 to 2.89 Å. Those two atoms are 3.40 Å apart."}], "electron_capture": {"reaction": "Ca_Al–La_Al(+2) + e⁻ → Ca_Al–La_Al(+1)", "centre": "attractive", "energy_released_eV": {"HSE06": 7.71, "DD-r²SCAN": 8.79, "HISS": 8.63, "r²SCAN": 7.32}}, "hole_capture": {"reaction": "Ca_Al–La_Al(+1) + h⁺ → Ca_Al–La_Al(+2)", "centre": "repulsive", "energy_released_eV": {"HSE06": 0.4, "DD-r²SCAN": 1.35, "HISS": 0.82, "r²SCAN": -0.17}}, "agreement_between_methods": {"the_level_lies": {"in the gap's lower half": "HSE06, DD-r²SCAN and HISS", "outside the gap": "r²SCAN"}}, "atoms_in_HSE06": {"bonds_and_near_distances_that_change_most_Å_from_+2_to_+1": ["O3–O10 2.13 → 2.34", "Al3–O10 2.236 → 2.037", "Al5–O10 1.947 → 1.804", "Al3–O9 1.794 → 1.881", "O12–Al4 1.888 → 1.972", "O8–Ca1 2.810 → 2.892", "Al2–O3 1.873 → 1.792"], "columns": "atom | place at x = 0, in Å from the defect's middle | move to x = 1, in Å | moments at x = 0 and 1, in μB | Bader charges likewise", "nearest_atoms": ["La1 | -1.19 0.68 -1.05 | 0.00 0.00 0.00 | 0.01 0.07 | 2.14 2.13", "Ca1 | 1.19 -0.68 1.05 | -0.09 0.01 -0.01 | 0.03 0.00 | 1.55 1.54", "O1 | -0.01 -2.33 1.49 | -0.01 -0.03 -0.01 | 0.00 0.00 | -1.67 -1.68", "O2 | 0.12 1.10 1.29 | -0.01 0.04 0.01 | -0.01 0.01 | -1.65 -1.66", "O3 | 3.25 -0.89 1.47 | -0.15 0.08 -0.03 | 0.35 0.00 | -1.39 -1.67", "O4 | -3.32 0.60 -0.74 | 0.00 0.00 0.00 | 0.00 0.00 | -1.62 -1.62", "O5 | -0.09 -1.18 -0.76 | -0.01 -0.01 -0.03 | 0.43 0.36 | -1.21 -1.29", "O6 | -0.39 2.74 -0.71 | 0.00 0.01 0.00 | -0.30 0.30 | -1.39 -1.41", "O7 | 1.76 0.67 -0.83 | -0.02 0.01 -0.01 | 0.00 0.00 | -1.67 -1.68", "O8 | 1.95 0.64 3.41 | -0.01 0.04 0.04 | 0.01 0.00 | -1.71 -1.72", "Al1 | 3.53 -2.10 0.03 | 0.02 0.04 0.10 | 0.02 0.01 | 2.59 2.59", "O9 | 1.76 -2.14 3.53 | 0.04 -0.01 -0.01 | 0.00 0.00 | -1.72 -1.72", "Al2 | 3.56 0.75 2.31 | -0.04 -0.03 -0.04 | 0.01 0.00 | 2.59 2.59", "Al3 | 3.43 -2.10 2.87 | 0.08 0.04 -0.12 | 0.01 0.00 | 2.58 2.59", "O10 | 5.01 -2.06 1.29 | 0.01 -0.06 0.09 | 0.49 0.00 | -1.28 -1.72", "O11 | -0.54 4.83 -0.90 | 0.00 0.01 -0.01 | -0.51 0.53 | -1.25 -1.24", "Al4 | 5.88 -0.61 0.50 | -0.03 -0.08 0.07 | 0.01 0.00 | 2.59 2.59", "Al5 | 5.87 -3.50 2.29 | 0.00 0.03 -0.05 | 0.01 0.00 | 2.59 2.59", "O12 | 6.57 0.60 -0.78 | 0.01 -0.02 0.01 | 0.00 0.00 | -1.73 -1.72"]}, "host_crystal": {"primitive_cell_Å": ["-4.7596 0.0000 0.0000", "2.3798 -4.1219 0.0000", "-2.3798 1.3740 4.3321"], "supercell_matrix": [[-2, -3, -1], [0, 2, -1], [3, 0, -1]], "nearest_image_Å": 12.7, "means_over_directions_in_r²SCAN": {"optical_permittivity": 3.1, "static_permittivity": 10.1, "mean_longitudinal_optical_phonon_meV": 108}, "masses_of_one_band_and_valley_in_HSE06": {"electron": {"density_of_states": 0.38, "harmonic_mean": 0.38}, "hole": {"density_of_states": 2.1, "harmonic_mean": 0.9}}}, "notes_on_the_results": {"notes_with_values_in_HSE06_unless_they_name_another_method": ["The search for starts, in HSE06 or r²SCAN, met a state well under its own lowest Ca_Al–La_Al(+2), at this charge or another, in which the host had rearranged further or another defect had formed. That state wasn't taken as a start.", "In the search for starts Ca_Al–La_Al(+2) had another spin within 0.1 eV, so its spin is undecided.", "In r²SCAN the search's lowest Ca_Al–La_Al(+2) had a net spin of 3 μB, but that method's values here are at HSE06's spin.", "Ca_Al–La_Al(+2) has opposed moments, and may be a broken-symmetry stand-in for its true spin state.", "The search for starts, in HSE06 or r²SCAN, met a state well under its own lowest Ca_Al–La_Al(+1), at this charge or another, in which the host had rearranged further or another defect had formed. That state wasn't taken as a start.", "In the search for starts Ca_Al–La_Al(+1) had another spin within 0.1 eV, so its spin is undecided.", "In HSE06, DD-r²SCAN, HISS and r²SCAN the carrier couldn't be followed, since in HSE06 another atom's moment also reverses between the two states, so there are no curves.", "In r²SCAN the level lies outside the gap, so one of the two charges would give up its carrier to a band."]}, "run_times": ["HSE06 relaxation and search for lower electronic states in our DFT code, 3 runs (190 atoms): 35 to 62 s each on one H100.", "HSE06 in our DFT code: both charges' relaxations, the points of both curves, and the searches for lower electronic states (190 atoms): 266 s on one H100.", "HSE06 relaxation of the perfect supercell, and band edges in the primitive cell, in our DFT code (190 atoms): 22 s on one H200.", "HSE06 electron–phonon couplings with the band edges in our DFT code (190 atoms): 82 s on one H100.", "DD-r²SCAN in our DFT code: both charges' relaxations, the points of both curves, and the searches for lower electronic states (190 atoms): 327 s on one H100.", "DD-r²SCAN relaxation of the perfect supercell, and band edges in the primitive cell, in our DFT code (190 atoms): 14 s on one H200.", "HISS in our DFT code: both charges' relaxations, the points of both curves, and the searches for lower electronic states (190 atoms): 309 s on one H100.", "HISS relaxation of the perfect supercell, and band edges in the primitive cell, in our DFT code (190 atoms): 28 s on one H200.", "r²SCAN in our DFT code: both charges' relaxations, the points of both curves, and the searches for lower electronic states (190 atoms): 1,097 s on 32 vCPUs (Intel Xeon 6975P-C).", "r²SCAN relaxation of the perfect supercell, and band edges in the primitive cell, in our DFT code (190 atoms): 12 s on 32 vCPUs (AMD EPYC)."]}